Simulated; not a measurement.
{"formula": "RbPuS4", "space_group": "P4/nbm", "property": "magnetic ground state among collinear orders", "method": {"name": "r²SCAN", "program": "dft", "known_error": "On compounds of Ce, Yb and the actinides in our tests, it told rightly whether a magnet has a net moment or is an antiferromagnet in 29 of 41, and gave moments to 30 of 43 that have no magnetic order."}, "notes": ["The moments are spins alone, and a site's is that within a sphere whose radius is about 0.4 of its atom's shortest bond.", "The values with spin–orbit coupling rest on a further run, with no atom moved and the spins started along c. All the others leave it out. A small change in an actinide's spin doesn't show that the coupling matters little.", "A partly filled 5f shell has several states in r²SCAN, and a calculation can end in one that is up to 0.1 eV per atom above the lowest, with another gap and another ranking of the magnetic orders.", "The moments on plutonium are the spins alone, without the orbital moment, which opposes the spin and is usually as large or larger. The real moments on plutonium, and their order, may be quite different, or they may vanish. With five 5f electrons plutonium's real moment is about 1 μB at most, and with six it is zero, so a larger spin here doesn't mean a larger real moment.", "r²SCAN puts the filled 5f levels of plutonium too high and the empty ones too low, so the real gap may be much wider than r²SCAN's.", "The ground state's two gaps alone don't show whether spin–orbit coupling has inverted the bands.", "With spin–orbit coupling a gap in r²SCAN is usually too narrow, unless the bands are inverted, so it needn't be nearer the real one than the gap without."], "caution": "Some of these results are doubtful; see the notes after them.", "values": {"magnetic_order": "ferromagnetic", "kind_of_order_is_decided_in_this_method": false, "net_moment_μB_per_formula_unit": 5.0, "magnetisation_T": 0.39, "site_moments_μB": {"Pu": 4.75}, "with_spin_orbit": {"sizes_of_spin_moments_μB": {"Pu": 4.58}, "net_spin_moment_μB_per_formula_unit": 4.85}, "without_it_on_the_same_k_points": {"sizes_of_spin_moments_μB": {"Pu": 4.75}, "net_spin_moment_μB_per_formula_unit": 5.0}, "list_of_orders_from_another_structure_or_filling": [{"order": "spins opposed in half of the Pu–Pu pairs at 4.26 Å, half at 6.03 Å and none at 8.30 Å", "energy_meV_per_magnetic_atom": -86}, {"order": "spins opposed in half of the Pu–Pu pairs at 4.26 Å, half at 6.03 Å and all at 8.30 Å", "energy_meV_per_magnetic_atom": -86}, {"order": "spins opposed in none of the Pu–Pu pairs at 4.26 Å, none at 6.03 Å and all at 8.30 Å", "energy_meV_per_magnetic_atom": -75}, {"order": "spins opposed in half of the Pu–Pu pairs at 4.26 Å, all at 6.03 Å and none at 8.30 Å", "energy_meV_per_magnetic_atom": -18.5}, {"order": "parallel spins", "energy_meV_per_magnetic_atom": 0}, {"order": "spins opposed in all of the Pu–Pu pairs at 4.26 Å, none at 6.03 Å and all at 8.30 Å", "energy_meV_per_magnetic_atom": 123}]}, "structure": {"origin_choice": 2, "cell": {"a": 6.031, "c": 8.307}, "sites": [["Rb", "2a", 0.25, 0.25, 0], ["Pu", "2b", 0.25, 0.25, 0.5], ["S", "8m", 0.1266, 0.8734, 0.3007]], "relaxed_in": "r²SCAN", "starting_structure": "a calculated one from the Alexandria database"}, "ground_state": {"method": "r²SCAN", "program": "dft", "energy_above_hull_meV_per_atom": 54}, "notes_on_the_results": {"notes": ["Opposed spins lay about as low or lower in the rougher runs, and that order may not have been relaxed in the structure by which parallel spins then gained, so the kind of order isn't decided.", "By their coarse meshes of k-points, the list's energies can be several meV off.", "The runs in the list of orders had another structure, spin state or filling of the orbitals than the ground state, so their energies don't measure the coupling of its spins.", "This is the lowest state found from eight collinear starts. The list's distances and energies, per Pu, are from rougher runs with fewer k-points, on the structure to which parallel spins first relaxed. With the two compared states relaxed and with the full k-points, the best other state lies 5.7 meV per Pu higher. The list leaves out further states, from −18.5 up. In the list, the states at 0 and +123 are metals.", "Parallel spins gain 19.2 meV per Pu by a distortion that changes the crystal's symmetry, to which an opposed order led, and the comparison allows for that. Much of that gain may come from another filling of the f orbitals, and not from the atoms' moves.", "A distortion to a lower symmetry shifts atoms by up to 0.01 Å, which is averaged out in the structure that is given.", "The list's differences are far larger than the final runs', so its states probably have other fillings of the orbitals, and those differences aren't couplings of the spins.", "A run with spin–orbit coupling can settle in several states, so it was started both afresh and from the saved density of a run without the coupling. The two ended 4 meV per Pu atom apart, which is too close to rank. The values with the coupling are those of the start from the density, and the fresh start had a gap of 0.17 eV. These starts can't rule out a still lower state. Each run that read the density was on the DFT code, and its time includes a repeat of the run that saved it."]}}